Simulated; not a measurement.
{"material": "Rh(111) on NiSi(210) (MnP structure)", "family": "metal films on ceramics with which they would react", "design": {"metal": "Rh(111)", "substrate": "NiSi(210)"}, "interface": "Rh(111) on NiSi(210) (MnP structure)", "metal_structure": "fcc", "model": "A clean film on a clean face, at 0 K. It is strained to a common cell with at least six of its atoms to a layer, and never to a smaller one or a multiple of that, even where the two lattices match, so it usually meets the face at many different sites. The work of adhesion is the work to part them, or twice the metal's surface energy if that is less. The contact angle follows from it by the Young–Dupré equation.", "method": "r²SCAN+rVV10 with PAW at 450 eV, in the DFT code. The learned potential PET-MAD searched for the face's reconstruction and the film's placing, and DFT relaxed the lowest that it found, with the ceramic's lower half held and the film's outer layers rigid. There is no dipole correction. Each material's crystal and surface energy, and an insulator's band edges, were calculated once beforehand, and aren't among this design's timed runs.", "check_against_measurements": {"summary": "This method failed its check. On 45 pairs that would react, changes in the work of adhesion were 1.3 J/m² from those of liquid drops, mostly read at second hand, where 0.45 was allowed and predicting none gives 0.94. Under half of the large changes had the right sign. The drops' works were divided by 0.78, for temperature. A real drop lies on the products of its reaction, while this film lies on the unreacted crystal. The angle was not scored, and the height and any barrier are unchecked.", "properties": {}}, "work_of_adhesion_J_per_m2": 4.13, "work_to_part_J_per_m2": 4.13, "work_to_part_before_sides_relax_J_per_m2": 5.27, "work_to_part_by_PET_MAD_J_per_m2": 3.51, "given_back_as_sides_relax_J_per_m2": {"film": 0.69, "ceramic": 0.45}, "contact_angle_degrees": 57, "metal_surface_energy_J_per_m2": 2.67, "ceramic_surface_energy_mean_of_both_faces_J_per_m2": 2.23, "first_layer_above_highest_ceramic_atom_angstrom": 1.54, "first_layer_to_nearest_ceramic_atom": {"Rh–Si": {"least_angstrom": 2.19, "mean_angstrom": 2.37, "film_atoms": 22, "film_atoms_near_the_least": 20, "near_means_within_angstrom": 0.35}, "Rh–Ni": {"least_angstrom": 2.4, "mean_angstrom": 2.66, "film_atoms": 22, "film_atoms_near_the_least": 14, "near_means_within_angstrom": 0.35}}, "in_the_top_angstrom_of_a_cell_of_the_bare_face": "2 Si and 2 Ni", "area_angstrom2": 139.9, "film_principal_strains": [0.0429, -0.0189], "angle_as_laid_between_film_shortest_in_plane_bond_and_face_shortest_repeat_degrees": 16.9, "k_mesh": [3, 2, 1], "crystals": ["NiSi is indexed in Pnma, with a = 5.106 Å, b = 3.337 Å, c = 5.549 Å, as DFT relaxed it. It started from the Crystallography Open Database's entry 2300558, which PET-MAD relaxed first."], "structure_relaxed_by_PET_MAD": {"cell_angstrom": [[-8.403, 5.549, 0.0], [-8.403, -11.098, 0.0], [0.0, 0.0, 28.683]], "elements": ["Si", "Si", "Si", "Si", "Si", "Si", "Ni", "Ni", "Ni", "Ni", "Ni", "Ni", "Ni", "Ni", "Ni", "Ni", "Ni", "Ni", "Si", "Si", "Si", "Si", "Si", "Si", "Si", "Si", "Si", "Si", "Si", "Si", "Ni", "Ni", "Ni", "Ni", "Ni", "Ni", "Ni", "Ni", "Ni", "Ni", "Ni", "Ni", "Si", "Si", "Si", "Si", "Si", "Si", "Si", "Si", "Si", "Si", "Si", "Si", "Ni", "Ni", "Ni", "Ni", "Ni", "Ni", "Ni", "Ni", "Ni", "Ni", "Ni", "Ni", "Si", "Si", "Si", "Si", "Si", "Si", "Si", "Si", "Si", "Si", "Si", "Si", "Ni", "Ni", "Ni", "Ni", "Ni", "Ni", "Ni", "Ni", "Ni", "Ni", "Ni", "Ni", "Si", "Si", "Si", "Si", "Si", "Si", "Si", "Si", "Si", "Si", "Si", "Si", "Ni", "Ni", "Ni", "Ni", "Ni", "Ni", "Ni", "Ni", "Ni", "Ni", "Ni", "Ni", "Si", "Si", "Si", "Si", "Si", "Si", "Rh", "Rh", "Rh", "Rh", "Rh", "Rh", "Rh", "Rh", "Rh", "Rh", "Rh", "Rh", "Rh", "Rh", "Rh", "Rh", "Rh", "Rh", "Rh", "Rh", "Rh", "Rh", "Rh", "Rh", "Rh", "Rh", "Rh", "Rh", "Rh", "Rh", "Rh", "Rh", "Rh", "Rh", "Rh", "Rh", "Rh", "Rh", "Rh", "Rh", "Rh", "Rh", "Rh", "Rh", "Rh", "Rh", "Rh", "Rh", "Rh", "Rh", "Rh", "Rh", "Rh", "Rh", "Rh", "Rh", "Rh", "Rh", "Rh", "Rh", "Rh", "Rh", "Rh", "Rh", "Rh", "Rh", "Rh", "Rh", "Rh", "Rh", "Rh", "Rh", "Rh", "Rh", "Rh", "Rh", "Rh", "Rh", "Rh", "Rh", "Rh", "Rh", "Rh", "Rh", "Rh", "Rh", "Rh", "Rh"], "positions_angstrom": [[-11.058, -3.52, 5.5], [-11.058, -9.069, 5.5], [-11.058, 2.029, 5.5], [-15.26, -4.805, 5.5], [-6.857, 0.744, 5.5], [-6.857, -4.805, 5.5], [-13.059, -4.523, 5.808], [-4.656, 1.026, 5.808], [-4.656, -4.523, 5.808], [-8.858, -3.802, 5.809], [-8.858, -9.351, 5.809], [-8.858, 1.747, 5.809], [-5.926, -6.468, 6.818], [-14.329, -6.468, 6.818], [-5.926, -0.919, 6.818], [-10.128, -1.857, 6.818], [-10.128, -7.406, 6.818], [-1.725, -1.857, 6.818], [-7.805, -7.725, 6.86], [-7.805, 3.372, 6.86], [-7.805, -2.176, 6.86], [-12.006, -0.599, 6.86], [-12.006, -6.148, 6.86], [-3.604, -0.599, 6.86], [-13.883, -3.147, 7.312], [-5.48, 2.402, 7.312], [-5.48, -3.147, 7.312], [-9.682, -5.179, 7.312], [-1.278, 0.37, 7.312], [-9.682, 0.37, 7.312], [-15.767, -4.486, 7.772], [-7.364, 1.062, 7.772], [-7.364, -4.486, 7.772], [-11.566, -3.838, 7.771], [-3.162, 1.711, 7.771], [-3.162, -3.838, 7.771], [-8.595, -1.046, 8.78], [-8.595, -6.595, 8.78], [-8.595, 4.503, 8.78], [-12.796, -1.729, 8.78], [-12.796, -7.278, 8.78], [-4.393, -1.729, 8.78], [-10.498, -2.312, 9.03], [-10.498, -7.86, 9.03], [-2.095, -2.312, 9.03], [-6.296, -6.013, 9.03], [-14.699, -6.013, 9.03], [-6.296, -0.464, 9.03], [-8.058, -8.788, 9.457], [-8.058, 2.309, 9.457], [-8.058, -3.24, 9.457], [-12.26, -5.084, 9.457], [-3.857, 0.465, 9.457], [-3.857, -5.084, 9.457], [-9.962, -4.504, 9.715], [-9.962, -10.053, 9.715], [-9.962, 1.045, 9.715], [-14.164, -3.82, 9.715], [-5.76, 1.729, 9.715], [-5.76, -3.82, 9.715], [-11.228, -1.055, 10.831], [-11.231, -6.595, 10.783], [-2.789, -1.037, 10.774], [-7.01, -7.265, 10.774], [-7.071, 3.836, 10.822], [-7.0, -1.76, 10.814], [-13.104, -2.344, 11.021], [-13.169, -7.864, 11.125], [-4.684, -2.328, 11.075], [-8.938, -0.49, 11.134], [-8.915, -6.007, 11.05], [-0.511, -0.394, 11.046], [-10.717, -3.315, 11.515], [-10.742, -8.794, 11.477], [-10.678, 2.302, 11.517], [-14.998, -4.985, 11.464], [-6.512, 0.461, 11.464], [-6.452, -5.07, 11.504], [-12.654, -4.506, 11.748], [-4.189, 1.038, 11.744], [-4.179, -4.477, 11.721], [-8.383, -3.875, 11.797], [-8.474, -9.312, 11.765], [-8.397, 1.696, 11.698], [-5.26, -6.55, 12.743], [-14.02, -6.502, 12.719], [-5.375, -0.965, 12.747], [-9.731, -1.838, 12.83], [-9.669, -7.286, 12.773], [-9.453, 3.768, 12.715], [-7.282, -7.771, 13.002], [-7.174, 2.975, 13.194], [-7.226, -2.411, 13.101], [-11.342, -0.218, 13.117], [-11.652, -6.115, 13.033], [-2.964, -0.49, 13.001], [-13.279, -3.12, 13.616], [-4.853, 1.295, 14.261], [-4.931, -3.59, 14.68], [-9.128, -5.106, 13.722], [-8.999, -10.245, 14.412], [-9.248, 0.852, 14.567], [-15.216, -4.318, 13.668], [-7.058, 0.786, 13.679], [-6.761, -4.64, 13.752], [-11.114, -4.007, 13.75], [-11.018, -9.428, 13.688], [-11.095, 1.945, 13.795], [-8.191, -6.817, 14.725], [-7.521, 4.648, 14.564], [-8.254, -1.14, 14.625], [-11.782, -1.785, 14.615], [-12.747, -7.577, 14.432], [-3.865, -1.579, 14.676], [-9.602, -2.852, 15.006], [-10.567, -7.537, 14.878], [-1.334, -1.966, 14.934], [-5.724, -6.388, 14.96], [-13.594, -5.485, 14.74], [-6.045, -0.901, 14.937], [-18.778, -4.553, 16.356], [-24.498, -15.219, 16.354], [-19.506, -7.094, 16.797], [-16.924, -6.568, 16.787], [-14.321, -6.282, 16.738], [-22.998, -10.153, 16.492], [-20.219, -9.662, 16.449], [-17.577, -9.12, 16.608], [-14.874, -8.648, 15.682], [-20.675, -2.657, 16.749], [-26.292, -13.155, 16.8], [-23.722, -12.735, 16.782], [-21.053, -12.144, 16.79], [-18.425, -11.706, 16.466], [-24.134, -5.465, 16.649], [-21.394, -5.144, 16.456], [-21.904, -14.649, 16.044], [-19.4, -14.282, 16.753], [-24.779, -8.102, 16.7], [-22.136, -7.693, 16.723], [-28.412, -11.217, 16.135], [-25.739, -10.497, 16.303], [-20.228, -4.114, 18.84], [-17.518, -3.62, 18.81], [-21.038, -6.608, 18.9], [-18.366, -6.072, 18.883], [-15.657, -5.581, 18.88], [-24.434, -9.638, 18.8], [-21.736, -9.177, 18.848], [-19.069, -8.642, 18.855], [-16.357, -8.145, 18.807], [-13.708, -7.644, 18.877], [-27.885, -12.659, 18.834], [-25.216, -12.114, 18.904], [-22.561, -11.649, 18.878], [-19.83, -11.134, 18.836], [-17.198, -10.653, 18.86], [-22.893, -4.577, 18.797], [-23.24, -14.223, 18.822], [-20.662, -13.653, 18.919], [-17.954, -13.184, 18.829], [-23.685, -7.086, 18.871], [-21.363, -16.193, 18.742], [-27.097, -10.178, 18.791], [-21.732, -3.584, 20.995], [-19.058, -3.08, 20.995], [-22.496, -6.106, 20.995], [-19.822, -5.602, 20.995], [-17.149, -5.098, 20.995], [-25.934, -9.133, 20.995], [-23.26, -8.629, 20.995], [-20.586, -8.124, 20.995], [-17.913, -7.62, 20.995], [-15.239, -7.115, 20.995], [-12.565, -6.611, 20.995], [-26.698, -11.655, 20.995], [-24.024, -11.151, 20.995], [-21.35, -10.646, 20.995], [-18.676, -10.142, 20.995], [-16.003, -9.638, 20.995], [-24.788, -13.673, 20.995], [-22.114, -13.169, 20.995], [-19.44, -12.664, 20.995], [-16.767, -12.16, 20.995], [-22.878, -15.691, 20.995], [-20.204, -15.186, 20.995], [-18.676, -4.593, 23.182], [-24.406, -15.186, 23.182], [-19.44, -7.115, 23.182], [-16.767, -6.611, 23.182], [-14.093, -6.106, 23.182], [-22.878, -10.142, 23.182], [-20.204, -9.638, 23.182], [-17.531, -9.133, 23.182], [-14.857, -8.629, 23.182], [-20.586, -2.575, 23.182], [-26.316, -13.169, 23.182], [-23.642, -12.664, 23.182], [-20.968, -12.16, 23.182], [-18.294, -11.655, 23.182], [-24.024, -5.602, 23.182], [-21.35, -5.098, 23.182], [-21.732, -14.682, 23.182], [-19.058, -14.178, 23.182], [-24.788, -8.124, 23.182], [-22.114, -7.62, 23.182], [-28.225, -11.151, 23.182], [-25.552, -10.646, 23.182]]}, "structure_relaxed_by_DFT": {"cell_angstrom": [[-8.403, 5.549, 0.0], [-8.403, -11.098, 0.0], [0.0, 0.0, 28.683]], "elements": ["Si", "Si", "Si", "Si", "Si", "Si", "Ni", "Ni", "Ni", "Ni", "Ni", "Ni", "Ni", "Ni", "Ni", "Ni", "Ni", "Ni", "Si", "Si", "Si", "Si", "Si", "Si", "Si", "Si", "Si", "Si", "Si", "Si", "Ni", "Ni", "Ni", "Ni", "Ni", "Ni", "Ni", "Ni", "Ni", "Ni", "Ni", "Ni", "Si", "Si", "Si", "Si", "Si", "Si", "Si", "Si", "Si", "Si", "Si", "Si", "Ni", "Ni", "Ni", "Ni", "Ni", "Ni", "Ni", "Ni", "Ni", "Ni", "Ni", "Ni", "Si", "Si", "Si", "Si", "Si", "Si", "Si", "Si", "Si", "Si", "Si", "Si", "Ni", "Ni", "Ni", "Ni", "Ni", "Ni", "Ni", "Ni", "Ni", "Ni", "Ni", "Ni", "Si", "Si", "Si", "Si", "Si", "Si", "Si", "Si", "Si", "Si", "Si", "Si", "Ni", "Ni", "Ni", "Ni", "Ni", "Ni", "Ni", "Ni", "Ni", "Ni", "Ni", "Ni", "Si", "Si", "Si", "Si", "Si", "Si", "Rh", "Rh", "Rh", "Rh", "Rh", "Rh", "Rh", "Rh", "Rh", "Rh", "Rh", "Rh", "Rh", "Rh", "Rh", "Rh", "Rh", "Rh", "Rh", "Rh", "Rh", "Rh", "Rh", "Rh", "Rh", "Rh", "Rh", "Rh", "Rh", "Rh", "Rh", "Rh", "Rh", "Rh", "Rh", "Rh", "Rh", "Rh", "Rh", "Rh", "Rh", "Rh", "Rh", "Rh", "Rh", "Rh", "Rh", "Rh", "Rh", "Rh", "Rh", "Rh", "Rh", "Rh", "Rh", "Rh", "Rh", "Rh", "Rh", "Rh", "Rh", "Rh", "Rh", "Rh", "Rh", "Rh", "Rh", "Rh", "Rh", "Rh", "Rh", "Rh", "Rh", "Rh", "Rh", "Rh", "Rh", "Rh", "Rh", "Rh", "Rh", "Rh", "Rh", "Rh", "Rh", "Rh", "Rh", "Rh"], "positions_angstrom": [[-11.058, -3.52, 5.5], [-11.058, -9.069, 5.5], [-11.058, 2.029, 5.5], [-15.26, -4.805, 5.5], [-6.857, 0.744, 5.5], [-6.857, -4.805, 5.5], [-13.059, -4.523, 5.808], [-4.656, 1.026, 5.808], [-4.656, -4.523, 5.808], [-8.858, -3.802, 5.809], [-8.858, -9.351, 5.809], [-8.858, 1.747, 5.809], [-5.926, -6.468, 6.818], [-14.329, -6.468, 6.818], [-5.926, -0.919, 6.818], [-10.128, -1.857, 6.818], [-10.128, -7.406, 6.818], [-1.725, -1.857, 6.818], [-7.805, -7.725, 6.86], [-7.805, 3.372, 6.86], [-7.805, -2.176, 6.86], [-12.006, -0.599, 6.86], [-12.006, -6.148, 6.86], [-3.604, -0.599, 6.86], [-13.883, -3.147, 7.312], [-5.48, 2.402, 7.312], [-5.48, -3.147, 7.312], [-9.682, -5.179, 7.312], [-1.278, 0.37, 7.312], [-9.682, 0.37, 7.312], [-15.767, -4.486, 7.772], [-7.364, 1.062, 7.772], [-7.364, -4.486, 7.772], [-11.566, -3.838, 7.771], [-3.162, 1.711, 7.771], [-3.162, -3.838, 7.771], [-8.595, -1.046, 8.78], [-8.595, -6.595, 8.78], [-8.595, 4.503, 8.78], [-12.796, -1.729, 8.78], [-12.796, -7.278, 8.78], [-4.393, -1.729, 8.78], [-10.498, -2.312, 9.03], [-10.498, -7.86, 9.03], [-2.095, -2.312, 9.03], [-6.296, -6.013, 9.03], [-14.699, -6.013, 9.03], [-6.296, -0.464, 9.03], [-8.058, -8.788, 9.457], [-8.058, 2.309, 9.457], [-8.058, -3.24, 9.457], [-12.26, -5.084, 9.457], [-3.857, 0.465, 9.457], [-3.857, -5.084, 9.457], [-9.962, -4.504, 9.715], [-9.962, -10.053, 9.715], [-9.962, 1.045, 9.715], [-14.164, -3.82, 9.715], [-5.76, 1.729, 9.715], [-5.76, -3.82, 9.715], [-11.218, -1.051, 10.814], [-11.224, -6.588, 10.771], [-2.791, -1.028, 10.776], [-7.006, -7.272, 10.752], [-7.077, 3.838, 10.811], [-6.999, -1.764, 10.798], [-13.107, -2.336, 11.005], [-13.171, -7.85, 11.108], [-4.678, -2.343, 11.044], [-8.929, -0.486, 11.11], [-8.906, -6.008, 11.028], [-0.524, -0.401, 11.026], [-10.732, -3.304, 11.495], [-10.77, -8.794, 11.464], [-10.691, 2.304, 11.51], [-15.024, -5.003, 11.448], [-6.534, 0.454, 11.451], [-6.47, -5.074, 11.492], [-12.677, -4.493, 11.734], [-4.238, 1.064, 11.775], [-4.204, -4.48, 11.713], [-8.404, -3.878, 11.79], [-8.518, -9.337, 11.77], [-8.427, 1.69, 11.718], [-5.251, -6.54, 12.724], [-14.032, -6.511, 12.706], [-5.37, -0.998, 12.694], [-9.723, -1.813, 12.794], [-9.673, -7.278, 12.744], [-9.457, 3.776, 12.702], [-7.278, -7.795, 12.954], [-7.172, 2.976, 13.187], [-7.203, -2.425, 13.062], [-11.35, -0.234, 13.071], [-11.66, -6.094, 13.006], [-2.972, -0.462, 12.994], [-13.292, -3.124, 13.593], [-4.836, 1.363, 14.284], [-4.936, -3.597, 14.646], [-9.141, -5.122, 13.699], [-8.996, -10.236, 14.382], [-9.232, 0.812, 14.539], [-15.235, -4.326, 13.618], [-7.014, 0.8, 13.657], [-6.762, -4.646, 13.739], [-11.1, -3.979, 13.686], [-11.004, -9.413, 13.676], [-11.087, 1.912, 13.765], [-8.138, -6.799, 14.667], [-7.544, 4.654, 14.539], [-8.205, -1.166, 14.6], [-11.795, -1.777, 14.579], [-12.727, -7.533, 14.429], [-3.844, -1.603, 14.638], [-9.601, -2.83, 14.944], [-10.537, -7.485, 14.848], [-1.346, -1.983, 14.906], [-5.729, -6.402, 14.93], [-13.621, -5.473, 14.706], [-5.989, -0.874, 14.882], [-18.757, -4.549, 16.34], [-24.47, -15.241, 16.329], [-19.5, -7.09, 16.759], [-16.918, -6.588, 16.74], [-14.301, -6.241, 16.704], [-22.998, -10.154, 16.456], [-20.236, -9.657, 16.427], [-17.595, -9.123, 16.565], [-14.873, -8.607, 15.68], [-20.634, -2.653, 16.679], [-26.265, -13.171, 16.747], [-23.721, -12.74, 16.738], [-21.044, -12.145, 16.73], [-18.397, -11.689, 16.451], [-24.126, -5.471, 16.594], [-21.383, -5.151, 16.429], [-21.892, -14.633, 16.024], [-19.366, -14.262, 16.698], [-24.798, -8.104, 16.666], [-22.152, -7.695, 16.672], [-28.417, -11.182, 16.084], [-25.756, -10.489, 16.233], [-20.232, -4.112, 18.787], [-17.53, -3.619, 18.774], [-21.036, -6.612, 18.842], [-18.362, -6.088, 18.84], [-15.663, -5.586, 18.834], [-24.438, -9.642, 18.768], [-21.743, -9.166, 18.803], [-19.081, -8.636, 18.82], [-16.372, -8.143, 18.774], [-13.712, -7.647, 18.811], [-27.874, -12.67, 18.794], [-25.212, -12.116, 18.846], [-22.561, -11.646, 18.831], [-19.846, -11.137, 18.781], [-17.193, -10.663, 18.807], [-22.895, -4.577, 18.767], [-23.261, -14.212, 18.78], [-20.665, -13.649, 18.854], [-17.958, -13.186, 18.788], [-23.693, -7.086, 18.814], [-21.376, -16.207, 18.738], [-27.106, -10.169, 18.76], [-21.73, -3.589, 20.938], [-19.056, -3.085, 20.938], [-22.494, -6.112, 20.938], [-19.82, -5.607, 20.938], [-17.146, -5.103, 20.938], [-25.931, -9.138, 20.938], [-23.258, -8.634, 20.938], [-20.584, -8.129, 20.938], [-17.91, -7.625, 20.938], [-15.237, -7.12, 20.938], [-12.563, -6.616, 20.938], [-26.695, -11.66, 20.938], [-24.022, -11.156, 20.938], [-21.348, -10.652, 20.938], [-18.674, -10.147, 20.938], [-16.0, -9.643, 20.938], [-24.785, -13.678, 20.938], [-22.112, -13.174, 20.938], [-19.438, -12.669, 20.938], [-16.764, -12.165, 20.938], [-22.876, -15.696, 20.938], [-20.202, -15.192, 20.938], [-18.674, -4.598, 23.126], [-24.404, -15.192, 23.126], [-19.438, -7.12, 23.126], [-16.764, -6.616, 23.126], [-14.091, -6.112, 23.126], [-22.876, -10.147, 23.126], [-20.202, -9.643, 23.126], [-17.528, -9.138, 23.126], [-14.855, -8.634, 23.126], [-20.584, -2.581, 23.126], [-26.313, -13.174, 23.126], [-23.64, -12.669, 23.126], [-20.966, -12.165, 23.126], [-18.292, -11.66, 23.126], [-24.022, -5.607, 23.126], [-21.348, -5.103, 23.126], [-21.73, -14.687, 23.126], [-19.056, -14.183, 23.126], [-24.785, -8.129, 23.126], [-22.112, -7.625, 23.126], [-28.223, -11.156, 23.126], [-25.549, -10.652, 23.126]]}, "notes_on_the_results": {"warnings": ["By PET-MAD's energies of known phases, these two would react, by 0.34 eV an atom. This is their contact before any new phase has grown."]}, "run_times": ["search of a film's placings with PET-MAD (208 atoms): 345 s on 16 vCPUs (AMD EPYC).", "r²SCAN+rVV10 relaxation of a slab, 6 runs (88 to 208 atoms): 64 to 4,043 s each on 16 vCPUs (Intel Xeon)."]}